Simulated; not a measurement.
{"formula": "BaPt", "space_group": "Cmcm", "property": "Bader charges", "method": {"name": "r²SCAN, with Bader's analysis of the density", "program": "our DFT code", "known_error": "In our tests on over 100 crystals, our DFT code's and VASP's mean charges of an element differed by 0.01 e in the median, and by about 0.3 e at most, in perchlorates, where our DFT code's match a calculation with all the electrons."}, "notes": ["A Bader charge is not an oxidation state: in a salt it's usually smaller, and in an alloy it also counts how the atoms share the space.", "Our own script averages the atoms' charges, and gives any maximum of the density on a bond between two like atoms of a non-metal or metalloid to those atoms.", "Electrons between the atoms, as in an electride, count as an atom's unless the density has a maximum there.", "The values leave out spin–orbit coupling."], "structure": {"cell": {"a": 4.4, "b": 11.614, "c": 4.632}, "sites": [["Ba", "4c", 0, 0.1393, 0.25], ["Pt", "4c", 0, 0.4275, 0.25]], "relaxed_in": "r²SCAN", "starting_structure": "a calculated one from the Alexandria database"}, "values": {"mean_charges_e": {"Ba": 1.24, "Pt": -1.24}, "mean_basin_volumes_Å3": {"Ba": 27.1, "Pt": 32.1}}, "ground_state": {"method": "r²SCAN", "program": "our DFT code", "energy_above_hull_meV_per_atom": 50, "magnetic_order": "none"}, "notes_on_the_results": {"notes": ["The remaining notes are on the crystal's structure and ground state.", "The crystal lies 50 meV per atom above another structure of this formula, a measured one (COD 4113101) in space group P6_3/mmc."]}, "run_times": {"this_property": ["Our DFT code, r²SCAN single point with Bader charges (4 atoms, 1,920 k-points): 24 s on 4 vCPUs (AMD EPYC)."]}}